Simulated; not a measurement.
{"formula": "Li3Sn2Cl7", "space_group": "Cmc2_1", "property": "relaxed structure and formation energy", "method": {"name": "r²SCAN", "program": "dft", "known_error": "On oxides and halides in our tests, it missed measured formation enthalpies by 0.07 eV per atom and volumes by 1% on average. Its competing phases and elements may have used any of our builds. Put on one zero, their energies agreed within 0.13 meV per atom in nine of ten, but about one magnetic run in fifty ended in another state."}, "notes": ["The values with spin–orbit coupling rest on a further run, with no atom moved. All the others leave it out.", "The hull is built from a list of measured and predicted phases of these elements, in the same method. Most of those were relaxed by a learned potential and then loosely by DFT, which in a few left the potential's cell as it was.", "A label such as Li1 counts that element's sites, in the structure's order.", "The formation energy is relative to bcc Li, grey Sn and Cl₂ molecules.", "Our list of phases has no other structure of this formula, so none was compared.", "The gap of a halide in r²SCAN is typically 25 to 35% too narrow, by our tests."], "caution": "Some of these results are doubtful; see the notes after them.", "values": {"formation_energy_eV_per_atom": -1.567, "energy_above_hull_meV_per_atom": 40, "cohesive_energy_eV_per_atom": 3.26, "band_gap_eV": 3.53, "gap_is_direct": true, "least_direct_gap_eV": 3.53, "density_g_per_cm3": 2.9, "volume_Å3_per_atom": 24.17, "magnetic_order": "none", "formation_energy_with_spin_orbit_eV_per_atom": -1.562, "band_gap_with_spin_orbit_eV": 3.45, "least_direct_gap_with_spin_orbit_eV": 3.45, "dimensions_of_bonding": 3, "is_polar": true, "nearest_neighbours_Å": {"Li–Cl": 2.29, "Sn–Cl": 2.64}, "neighbours": {"Li1": "4 Cl (1 at 2.29, 1 at 2.32 and 2 at 2.37 Å) [LiCl₄ tetrahedron, angles 103 to 118°]", "Li2": "6 Cl at 2.47 to 3.03 Å [LiCl₆ octahedron, uneven bonds, angles 71 to 110°]", "Sn": "5 Cl at 2.64 to 3.00 Å [1 more Cl at 3.37 Å]", "Cl1": "2 Li at 2.29 and 2.32 Å (162° apart)", "Cl2": "2 Li at 2.37 and 2.72 Å and 2 Sn at 2.76 and 3.00 Å", "Cl3": "2 Li at 2.55 and 2.81 Å and 2 Sn at 2.70 and 2.88 Å", "Cl4": "3 Li (1 at 2.47, 1 at 2.65 and 1 at 3.03 Å) and 1 Sn at 2.64 Å"}, "shortest_distances_of_other_pairs_Å": {"Li–Sn": 3.77}, "lowest_mixture_of_other_formulas": [{"formula": "LiCl", "space_group": "Fm-3m", "share_of_atoms": 0.5, "formation_energy_eV_per_atom": -2.071, "structure_is_from": "the Materials Project"}, {"formula": "SnCl2", "space_group": "Pnma", "share_of_atoms": 0.5, "formation_energy_eV_per_atom": -1.143, "structure_is_from": "the Materials Project"}], "energy_above_that_mixture_meV_per_atom": 40}, "structure": {"cell": {"a": 23.431, "b": 6.831, "c": 7.247}, "sites": [["Li", "4a", 0, 0.2014, 0], ["Li", "8b", 0.1964, 0.2603, -0.0144], ["Sn", "8b", 0.1047, 0.2262, 0.4115], ["Cl", "4a", 0, 0.0445, 0.7213], ["Cl", "8b", 0.0868, 0.3678, 0.0597], ["Cl", "8b", 0.1626, 0.0467, 0.7188], ["Cl", "8b", 0.2053, 0.3957, 0.3824]], "relaxed_in": "r²SCAN", "before_relaxation": {"source": "a calculated one from the Alexandria database", "space_group": "Cmc2_1", "cell": {"a": 24.582, "b": 6.988, "c": 6.963}, "sites": [["Li", "4a", 0, 0.2292, 0], ["Li", "8b", 0.2121, 0.3183, 0.0062], ["Sn", "8b", 0.1024, 0.228, 0.4791], ["Cl", "4a", 0, 0.0681, 0.6927], ["Cl", "8b", 0.0753, 0.4198, 0.1162], ["Cl", "8b", 0.1539, 0.1225, 0.8053], ["Cl", "8b", 0.2065, 0.3597, 0.372]]}}, "notes_on_the_results": {"notes": ["DFT reaches this structure both by itself and after a learned potential has taken the relaxation's first steps. No distortion of lower symmetry was looked for, except any that an order of spins or orbitals brings, so the crystal may be unstable against one.", "The crystal's relaxation moved far from the starting structure.", "Through its 4 Cl, Li1 shares corners with 4 Li (Li–Cl–Li 130 to 162°) and 4 Sn. Through its 6 Cl, Li2 shares a face with 1 Sn, edges with 2 Sn, and corners with 9 Li (Li–Cl–Li 102 to 143°) and 2 Sn. Through its 5 Cl, Sn shares a face with 1 Li, edges with 2 Li, and corners with 4 Li and 4 Sn (Sn–Cl–Sn 117 to 129°).", "No moments survive from a start with parallel spins.", "The band gap is direct, at Γ."]}, "run_times": {"relaxation_and_ground_state": ["The learned potential PET-MAD, first guess at the structure, which DFT may not use (24 atoms): 28 s on 4 vCPUs (Intel Xeon).", "r²SCAN single point, 3 runs (24 atoms): from 23 s (15 k-points) to 56 s (24 k-points, spin-polarised) on 4 vCPUs (Intel Xeon), summing to 1.9 min.", "r²SCAN single point (24 atoms, 72 k-points): 17 s on 16 vCPUs (Intel Xeon).", "r²SCAN relaxation, 3 runs (24 atoms): from 18 s (15 k-points, 6 steps) to 46 s (20 k-points, 14 steps) on 16 vCPUs (Intel Xeon), summing to 94 s.", "r²SCAN single point with band energies (24 atoms, 20 k-points, bands at 42 k-points): 21 s on 16 vCPUs (Intel Xeon).", "r²SCAN single point with band energies (24 atoms, 20 k-points, bands at 4 k-points): 34 s on 4 vCPUs (Intel Xeon).", "r²SCAN+SOC single point with band energies (24 atoms, 15 k-points, bands at 10 k-points): 35 s on 16 vCPUs (Intel Xeon).", "Together these used 56 vCPU-minutes."]}}